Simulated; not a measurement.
{"formula": "La3PN", "space_group": "P2_1/m", "property": "magnetic ground state among collinear orders", "method": {"name": "r²SCAN+rVV10", "program": "dft", "known_error": "On metals with no moment on V to Ni or in an f shell in our tests, it told rightly whether a magnet has a net moment or is an antiferromagnet in 4 of 7, gave moments to 7 of 18 that have no magnetic order, and made weak magnets' moments several times too large. Its competing phases and elements may have used any of our builds. Put on one zero, their energies agreed within 0.13 meV per atom in nine of ten, but about one magnetic run in fifty ended in another state."}, "notes": ["The moments are spins alone, and a site's is that within a sphere whose radius is about 0.4 of its atom's shortest bond.", "A label such as La1 counts that element's sites, in the structure's order."], "caution": "Some of these results are doubtful; see the notes after them.", "structure": {"cell": {"a": 6.816, "b": 4.091, "c": 10.839, "beta": 97.74}, "sites": [["La", "2e", 0.1616, 0.25, 0.1086], ["La", "2e", 0.2817, 0.25, 0.7682], ["La", "2e", 0.7644, 0.25, 0.5588], ["P", "2e", 0.4703, 0.25, 0.3354], ["N", "2e", 0.0206, 0.25, 0.8833]], "relaxed_in": "r²SCAN+rVV10", "starting_structure": "a calculated one from the Alexandria database"}, "values": {"magnetic_order": "antiferromagnetic", "kind_of_order_is_decided_in_this_method": true, "net_moment_μB_per_formula_unit": 0.0, "site_moments_μB": {"La1": [0.01, -0.01], "La2": [0.03, -0.03], "La3": [0.08, -0.08], "P": [0.01, -0.01]}, "list_of_orders": [{"order": "the ground state's order (spins opposed in all of the La3–La3 pairs at 4.11 Å and half of the bridged La3–La3 pairs at 4.18 Å)", "energy_meV_per_magnetic_atom": -7.6}, {"order": "parallel spins", "energy_meV_per_magnetic_atom": 0}, {"order": "spins opposed in none of the La3–La3 pairs at 4.11 Å and all of the bridged La3–La3 pairs at 4.18 Å", "energy_meV_per_magnetic_atom": 7.6}, {"order": "spins opposed in all of the La2–La3 pairs at 3.95 Å, none of the La3–La3 pairs at 4.11 Å and none of the bridged La3–La3 pairs at 4.18 Å", "energy_meV_per_magnetic_atom": 11.9}]}, "ground_state": {"method": "r²SCAN+rVV10", "program": "dft", "energy_above_hull_meV_per_atom": 102}, "notes_on_the_results": {"notes": ["By their coarse meshes of k-points, the list's energies can be several meV off.", "Spins are opposed in all of the La3–La3 pairs at 4.09 Å and in half at 4.15 Å. Each spin is spread over several atoms or lies between them. The spin density's absolute value adds up to 1.05 μB per formula unit, and the moments within atomic spheres, without their signs, to 0.14. The state that counts as parallel spins has a net moment of 0.06 μB per formula unit, though part of that state's own spin density is opposed, so that its absolute value adds up to 1.10. DFT often gives a metal weak moments that the real one lacks, so this one's may not be real.", "This is the lowest state found from 12 collinear starts. The list's distances and energies, per magnetic atom, are from rougher runs with fewer k-points, on the structure relaxed from parallel spins. With the two compared states relaxed and with the full k-points, this state lies 12.5 meV per magnetic atom below parallel spins. Most of the moment lies outside the spheres of the atoms that count as magnetic, so these energies aren't couplings between those atoms' spins. The list leaves out the starts that lost their opposed spins, or that were compared only on other k-points. The atoms that count as magnetic here are 1/3 of the La.", "In its magnetic order, a distortion strains the crystal by up to 0.7% and shifts atoms by up to 0.05 Å, which is averaged out in the structure that is given."]}}